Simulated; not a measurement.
{"material": "amorphous C₈₃Si₁₇ at 2.318 g/cm³", "family": "covalent amorphous films", "design": {"base": "C", "second": "Si", "second_percent": 17, "third": null, "third_percent": 0, "fourth": null, "fourth_percent": 0, "packing": 77}, "nominal_atomic_percent": {"C": 83.0, "Si": 17.0}, "method": "One cell of this glass, which learned potentials quenched from the melt and DFT then relaxed. One cell's values scatter about the glass's. Springs hindered gas molecules from forming while it was hot, and where there is Si they also hinder any O from bonding to C or H. The density is an input. So fast a quench leaves far more dangling bonds than a real film has, and the composition may really crystallise or unmix. VASP then calculated the cells in r²SCAN+rVV10 at one k-point, without spin. A learned potential proposes how the ions follow a strain or a field, and directions in which it slides are pinned. That can leave one cell's modulus a fifth too high. The moduli are Voigt's averages, an upper bound. Neighbours are counted within 0.4 Å of the sum of their covalent radii but not across four-membered rings, and their means are over the atoms other than hydrogen. The mean bond length averages each kind of bond's median, and leaves out bonds to hydrogen. The formation energy is from the elements' crystals and molecules, with no correction. The electrons' responses are plain r²SCAN's. The spectrum is of independent electrons on a finer mesh, with the empty bands raised by HSE06's shift. The index is at 633 nm, from ε∞ in a finite field, with that spectrum's dispersion.", "check_against_measurements": {"summary": "Against measurements on deposited films, at their measured densities, this method's mean error, and its root-mean-square error in a change, were: Young's modulus 15% high and 31% (9 cases, and 4 with no value); index 31% high and 76% (10 cases, and 7 with no value); dielectric constant κ 4% low and 23% (13 cases, and 1 with no value). Over amorphous materials of all sorts, they were 1% high and 2% for 50 bond lengths, and 1% high and 13% for 53 coordination numbers. The index did no better than predicting no change. No formation energy or thermal conductivity was compared.", "properties": {"Young's modulus": {"bar": "missed, with an error in a change of 31%, against a bar of 22% and 143% for predicting no change", "least_change_taken_as_resolved": "37%"}, "dielectric constant κ": {"bar": "missed, with an error in a change of 23%, against a bar of 15% and 40% for predicting no change", "least_change_taken_as_resolved": "27%"}, "mean bond length": {"bar": "missed, with an error in a change of 2.7% among films, against a bar of 2% and 22% for predicting no change", "least_change_taken_as_resolved": "4%"}, "mean coordination number": {"bar": "missed, with an error in a change of 13% (15% among films), against a bar of 10% and 69% for predicting no change", "least_change_taken_as_resolved": "17%"}}, "failed": {"refractive index": "an error in a change of 76%, against a bar of 3.5% and 18% for predicting no change"}}, "atoms_in_the_cell": {"C": 83, "Si": 17}, "density_g_per_cm3": 2.318, "youngs_modulus_gpa": 210.492, "mean_coordination": 3.18, "mean_bond_length_angstrom": 1.633, "formation_energy_ev_per_atom": 0.565, "pressure_gpa": -2.852, "bulk_modulus_gpa": 140.835, "shear_modulus_gpa": 84.136, "hse06_gap_between_levels_at_gamma_ev": 0.371, "failures": ["It gave no response to a field. Its gap in r²SCAN is under 0.25 eV, which is too narrow for a finite field."], "structure_from_the_learned_potential": {"cubic_cell_side_angstrom": 10.184, "positions_angstrom": {"C": [[9.98, 7.19, 8.768], [3.215, 0.861, 5.026], [3.352, 7.171, 9.767], [4.381, 7.838, 6.538], [3.062, 5.4, 1.408], [8.443, 1.811, 9.588], [6.313, 0.685, 10.083], [1.885, 1.601, 7.025], [7.305, 3.421, 4.549], [10.174, 0.599, 8.263], [9.069, 5.503, 6.887], [7.825, 8.841, 7.44], [3.847, 8.787, 5.539], [4.962, 6.597, 5.963], [2.558, 2.751, 6.22], [2.368, 4.748, 4.672], [0.965, 0.192, 2.323], [9.901, 0.257, 1.693], [0.38, 7.522, 1.42], [10.155, 2.594, 4.906], [0.665, 9.549, 8.487], [0.574, 1.667, 7.534], [2.514, 0.434, 3.958], [2.792, 9.369, 3.415], [0.586, 6.632, 4.639], [3.309, 2.242, 5.16], [3.131, 4.069, 3.617], [5.94, 3.663, 6.835], [10.167, 8.493, 9.269], [1.872, 6.42, 7.211], [7.092, 1.885, 10.086], [9.918, 2.853, 7.274], [1.373, 1.046, 3.373], [5.913, 8.458, 9.397], [3.7, 8.523, 4.16], [9.494, 4.958, 8.191], [2.469, 0.261, 7.102], [8.967, 4.616, 5.77], [9.679, 3.363, 5.975], [0.633, 1.979, 4.083], [8.803, 0.713, 8.784], [6.776, 9.69, 9.472], [7.456, 2.377, 3.653], [9.827, 5.819, 9.26], [8.399, 2.282, 2.56], [3.921, 2.364, 0.33], [1.87, 9.203, 2.366], [7.899, 9.789, 8.602], [5.069, 7.365, 2.149], [8.903, 4.629, 3.039], [1.577, 7.888, 1.976], [9.557, 5.84, 2.735], [8.125, 4.644, 4.4], [9.543, 3.578, 8.424], [6.497, 2.985, 5.706], [1.738, 5.89, 4.186], [2.268, 5.079, 7.199], [10.047, 6.147, 1.48], [3.159, 5.84, 0.013], [9.261, 3.041, 9.722], [4.388, 7.345, 3.542], [6.03, 6.345, 1.975], [6.588, 4.369, 0.555], [6.635, 1.281, 4.151], [4.966, 0.976, 2.485], [3.228, 4.197, 2.104], [5.137, 6.491, 4.587], [4.188, 2.169, 2.763], [6.637, 3.15, 0.329], [3.718, 2.865, 3.955], [3.732, 2.909, 1.64], [1.95, 9.376, 7.859], [6.067, 0.43, 3.112], [8.755, 0.968, 2.193], [2.28, 4.179, 6.075], [9.376, 3.894, 0.684], [3.903, 3.003, 9.265], [9.714, 6.853, 3.795], [6.196, 1.577, 5.433], [9.828, 5.267, 0.403], [3.569, 10.145, 6.079], [8.933, 3.575, 2.082], [6.38, 5.734, 0.707]], "Si": [[2.651, 6.589, 2.736], [8.21, 7.953, 4.073], [9.04, 8.969, 6.018], [5.006, 2.52, 7.917], [7.604, 9.662, 2.443], [9.434, 8.865, 0.805], [4.644, 0.607, 0.699], [6.751, 6.047, 3.778], [6.515, 6.635, 9.235], [3.4, 4.686, 8.727], [5.249, 0.633, 6.701], [4.49, 8.349, 0.501], [8.358, 7.066, 7.8], [0.34, 7.056, 6.43], [5.395, 5.352, 7.366], [5.855, 8.789, 7.5], [2.892, 7.705, 7.989]]}}, "structure_relaxed_by_dft": {"cubic_cell_side_angstrom": 10.184, "positions_angstrom": {"C": [[9.953, 7.203, 8.755], [3.227, 0.823, 5.014], [3.361, 7.199, 9.825], [4.363, 7.844, 6.589], [3.044, 5.385, 1.414], [8.433, 1.815, 9.541], [6.322, 0.693, 10.057], [1.929, 1.589, 7.061], [7.335, 3.394, 4.569], [10.166, 0.609, 8.221], [8.969, 5.484, 6.884], [7.798, 8.817, 7.39], [3.81, 8.748, 5.58], [5.025, 6.638, 6.05], [2.807, 2.747, 6.369], [2.42, 4.724, 4.688], [0.99, 0.192, 2.311], [9.918, 0.24, 1.698], [0.249, 7.547, 1.344], [0.121, 2.684, 4.872], [0.642, 9.563, 8.498], [0.607, 1.687, 7.53], [2.568, 0.384, 3.915], [2.788, 9.286, 3.405], [0.573, 6.599, 4.676], [3.334, 2.189, 5.139], [3.163, 4.052, 3.622], [5.863, 3.641, 6.788], [10.106, 8.527, 9.272], [1.88, 6.438, 7.221], [7.094, 1.882, 10.046], [9.961, 2.878, 7.253], [1.446, 1.05, 3.339], [5.913, 8.441, 9.415], [3.731, 8.468, 4.186], [9.443, 4.963, 8.174], [2.472, 0.242, 7.136], [8.954, 4.613, 5.752], [9.734, 3.386, 5.95], [0.734, 1.998, 4.062], [8.791, 0.714, 8.728], [6.786, 9.694, 9.449], [7.503, 2.337, 3.687], [9.757, 5.838, 9.251], [8.435, 2.263, 2.574], [3.915, 2.362, 0.296], [1.828, 9.155, 2.377], [7.895, 9.771, 8.566], [5.124, 7.395, 2.254], [8.916, 4.621, 3.039], [1.437, 7.888, 1.924], [9.543, 5.848, 2.725], [8.128, 4.632, 4.397], [9.54, 3.589, 8.406], [6.478, 2.986, 5.705], [1.724, 5.853, 4.217], [2.307, 5.098, 7.186], [9.965, 6.161, 1.447], [3.158, 5.861, 0.039], [9.261, 3.033, 9.704], [4.673, 7.495, 3.663], [6.061, 6.315, 2.035], [6.58, 4.353, 0.599], [6.641, 1.249, 4.154], [4.99, 0.964, 2.461], [3.275, 4.184, 2.123], [5.31, 6.615, 4.678], [4.172, 2.123, 2.745], [6.645, 3.158, 0.294], [3.681, 2.807, 3.942], [3.751, 2.902, 1.632], [1.946, 9.376, 7.918], [6.087, 0.402, 3.087], [8.781, 0.964, 2.178], [2.391, 4.197, 6.096], [9.352, 3.889, 0.676], [3.83, 3.013, 9.257], [9.718, 6.831, 3.804], [6.155, 1.553, 5.412], [9.754, 5.27, 0.385], [3.532, 10.109, 6.091], [8.938, 3.573, 2.072], [6.378, 5.73, 0.772]], "Si": [[2.289, 6.458, 2.618], [8.252, 7.979, 4.084], [9.081, 9.032, 5.98], [4.519, 2.568, 7.606], [7.602, 9.613, 2.399], [9.336, 8.91, 0.76], [4.649, 0.609, 0.665], [6.845, 6.058, 3.811], [6.545, 6.625, 9.3], [3.394, 4.734, 8.757], [5.219, 0.625, 6.707], [4.511, 8.352, 0.576], [8.339, 7.061, 7.77], [0.35, 7.128, 6.432], [5.411, 5.354, 7.418], [5.833, 8.782, 7.535], [2.885, 7.715, 8.04]]}}, "run_times": ["melt and quenches on learned NEPs in LAMMPS, and an anneal on PET-MAD-S 1.6, 6 runs (100 atoms): 4,067 to 4,321 s each on 4 vCPUs (AMD EPYC, Intel Xeon).", "r²SCAN+rVV10 relaxation in VASP, 3 runs (100 atoms): 319 to 425 s each on 16 vCPUs (AMD EPYC, Intel Xeon).", "a step, with no result, 2 runs: 29 to 31 s each on 16 vCPUs (Intel Xeon).", "r²SCAN+rVV10 elastic constants in VASP, 3 runs (100 atoms): 480 to 974 s each on 16 vCPUs (AMD EPYC, Intel Xeon).", "HSE06 levels in VASP, 2 runs (100 atoms): 63 to 77 s each on 16 vCPUs (AMD EPYC, Intel Xeon).", "r²SCAN optical spectrum in VASP, 2 runs (100 atoms): 191 to 491 s each on 16 vCPUs (Intel Xeon)."]}